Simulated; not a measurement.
{"formula": "Nb2Fe3Ni", "space_group": "R-3m", "property": "magnetic ground state among collinear orders", "method": {"name": "r²SCAN", "program": "dft", "known_error": "On metals of V to Ni other than oxides and halides in our tests, it told rightly whether a magnet has a net moment or is an antiferromagnet in 82 of 96, made strong magnets' net moments 14% too large on average, and gave moments to 13 of 22 that have no magnetic order. Its competing phases and elements may have used any of our builds. Put on one zero, their energies agreed within 0.13 meV per atom in nine of ten, but about one magnetic run in fifty ended in another state."}, "notes": ["The moments are spins alone, and a site's is that within a sphere whose radius is about 0.4 of its atom's shortest bond.", "r²SCAN puts the magnetic metals Cr, Fe and Co too low in energy beside many of their compounds, so one that has been made can seem unstable, most of all where that element is among its competing phases.", "Plain r²SCAN's moments in the antiferromagnetic metals that we tested were about right where the measured ones are large, but 1 to 2 μB too high where those are about 2 μB or less. Plain r²SCAN also gives moments, small or large, to many metals that have no magnetic order."], "caution": "Some of these results are doubtful; see the notes after them.", "values": {"magnetic_order": "antiferromagnetic", "kind_of_order_is_decided_in_this_method": true, "net_moment_μB_per_formula_unit": 0.0, "site_moments_μB": {"Nb": [0.17, -0.17], "Fe": [2.41, -2.41]}, "list_of_orders": [{"order": "the ground state's order (spins opposed in none of the Fe–Fe pairs at 2.37 Å, none at 4.10 Å and all at 4.28 Å)", "energy_meV_per_magnetic_atom": -82}, {"order": "parallel spins on Fe with Nb and Ni opposed", "energy_meV_per_magnetic_atom": 0}, {"order": "spins opposed in 1/3 of the Fe–Fe pairs at 2.37 Å, 2/3 at 4.10 Å and 1/3 at 4.28 Å", "energy_meV_per_magnetic_atom": 21}, {"order": "spins opposed in 1/3 of the Fe–Fe pairs at 2.37 Å, 2/3 at 4.10 Å and 2/3 at 4.28 Å", "energy_meV_per_magnetic_atom": 49}]}, "structure": {"cell": {"a": 4.795, "c": 12.018}, "sites": [["Nb", "6c", 0, 0, 0.3731], ["Fe", "9d", 0.5, 0, 0.5], ["Ni", "3a", 0, 0, 0]], "relaxed_in": "r²SCAN", "starting_structure": "a calculated one from the Alexandria database"}, "ground_state": {"method": "r²SCAN", "program": "dft", "energy_above_hull_meV_per_atom": 25}, "notes_on_the_results": {"notes": ["By their coarse meshes of k-points, the list's energies can be several meV off.", "Spins are parallel out to 4.15 Å, and opposed in all of the Fe–Fe pairs at 4.24 Å and in none at 4.80 Å. The spins form alternating (001) layers, 4.0 Å apart.", "This is the lowest state found from 15 collinear starts. The list's distances and energies, per Fe, are from rougher runs with fewer k-points, on the structure relaxed from parallel spins. With the two compared states relaxed and with the full k-points, this state lies 96 meV per Fe below the state whose large Fe spins are parallel. The list leaves out further states, from +100 up."]}}